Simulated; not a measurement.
{"material": "amorphous Ga₀.₆Sr₀.₄O₁.₃ on 4H-SiC", "family": "amorphous insulators on GaN and silicon carbide", "design": {"channel": "4H-SiC", "host": "Ga", "guest": "Sr", "share": 0.4, "nitrogen": 0}, "what": "one periodic stack of amorphous Ga₀.₆Sr₀.₄O₁.₃ and 4H-SiC(0001), with two interfaces", "formula": "Ga28Sr19C120H24O73Si120", "method": "Quenched from the melt with the learned potential PET-MAD, and partly relaxed in r²SCAN with the channel's inner planes held. The barriers use this stack's line-up, HSE06 edges for the channel, and dielectric-dependent PBE0 edges for the vibrating glass. The channel is two mirrored halves, whose backs are capped with hydrogen and face each other across a gap.", "check_against_measurements": {"summary": "Barriers for holes were compared with 18 photoemission values from three groups, mostly of simple oxides on GaN. A change of insulator within one group's values was 0.63 eV off, against 1.03 eV for predicting no change, but among the metal oxides alone it was hardly better than predicting no change. Barriers for electrons failed the same check (1.6 eV off, no better than no change), and oxynitrides, the interface's own dipole and the other properties are unchecked.", "properties": {"barrier for holes": {"bar": "missed, with an error in a change of 0.63 eV, where 0.5 was allowed and predicting no change gives 1.03", "least_change_taken_as_resolved": "0.65 eV"}}, "failed": {"barrier for electrons": "an error in a change of 1.63 eV, against a bar of 0.50 and 1.60 for predicting no change"}}, "known_limit": "Against 12 measured cases on GaN and SiC, ten of this method's conduction edges were within about 0.8 eV, as often high as low. MgO's was about 3 eV too low, and that of an oxide of Al and Ti 1.5 eV too high. So a change in the barrier for electrons between insulators was no better than predicting none.", "caveats": ["By our own rule, a cell is partly crystallised if its cations' strongest Bragg peak is over half a perfect crystal's. Glassy ones have 0.15 to 0.4 of it, and some lie between.", "The hybrid's gaps of these glasses can miss those of real films by about 2 eV either way. Silica's is 9.9 eV against a measured 8.9 (Afanas'ev and Stesmans, 2000), and MgO's barriers on GaN are 2.3 eV for holes and 0.1 for electrons, against a measured 1.2 and 2.8 (Supardan and colleagues, 2019)."], "quench_ps": 13.8, "partly_crystallised": false, "strongest_bragg_peak_of_the_cations": 0.207, "barriers_ev": {"electrons": -0.491, "holes": 2.365}, "r2scan_gap_at_one_k_point_ev": 1.793, "largest_force_left_ev_angstrom": 0.056, "structure_from_learned_potential": {"lattice_angstrom": [[9.228, 5.328, 0.0], [-9.228, 5.328, 0.0], [0.0, 0.0, 47.962]], "sites_fractional": [["Si", 0.9987, 0.497, 0.57], ["Si", 0.1651, 0.8298, 0.5709], ["Si", 0.9987, 0.995, 0.5713], ["Si", 0.1675, 0.3314, 0.5704], ["Si", 0.3309, 0.6706, 0.5721], ["Si", 0.3303, 0.1635, 0.5715], ["Si", 0.4982, 0.4965, 0.5716], ["Si", 0.6607, 0.8276, 0.5731], ["Si", 0.4997, 0.0011, 0.5707], ["Si", 0.6648, 0.3318, 0.5725], ["Si", 0.8287, 0.6608, 0.5722], ["Si", 0.8328, 0.163, 0.573], ["C", 0.1643, 0.6647, 0.5577], ["C", 0.3307, 0.9987, 0.558], ["C", 0.1654, 0.1647, 0.5581], ["C", 0.3327, 0.5012, 0.5594], ["C", 0.4979, 0.8328, 0.5582], ["C", 0.4972, 0.3296, 0.5586], ["C", 0.664, 0.6629, 0.5585], ["C", 0.831, 0.9966, 0.5595], ["C", 0.6689, 0.1673, 0.5591], ["C", 0.8313, 0.4968, 0.5582], ["C", 0.997, 0.828, 0.5585], ["C", 0.9993, 0.329, 0.5584], ["Si", 0.1665, 0.6667, 0.5187], ["Si", 0.3328, 0.9999, 0.5188], ["Si", 0.1665, 0.1663, 0.5187], ["Si", 0.3336, 0.5008, 0.5192], ["Si", 0.4997, 0.8331, 0.5191], ["Si", 0.4997, 0.3326, 0.5191], ["Si", 0.6662, 0.666, 0.5193], ["Si", 0.8325, 0.9994, 0.5196], ["Si", 0.6675, 0.167, 0.5193], ["Si", 0.8326, 0.4996, 0.519], ["Si", 0.999, 0.8319, 0.5191], ["Si", 0.9995, 0.332, 0.5189], ["C", 0.1667, 0.5, 0.5059], ["C", 0.3333, 0.8333, 0.5059], ["C", 0.1667, 1.0, 0.5059], ["C", 0.3333, 0.3333, 0.5059], ["C", 0.5, 0.6667, 0.5059], ["C", 0.5, 0.1667, 0.5059], ["C", 0.6667, 0.5, 0.5059], ["C", 0.8333, 0.8333, 0.5059], ["C", 0.6667, 1.0, 0.5059], ["C", 0.8333, 0.3333, 0.5059], ["C", 0.0, 0.6667, 0.5059], ["C", 0.0, 0.1667, 0.5059], ["Si", 0.1667, 0.5, 0.4664], ["Si", 0.3333, 0.8333, 0.4664], ["Si", 0.1667, 1.0, 0.4664], ["Si", 0.3333, 0.3333, 0.4664], ["Si", 0.5, 0.6667, 0.4664], ["Si", 0.5, 0.1667, 0.4664], ["Si", 0.6667, 0.5, 0.4664], ["Si", 0.8333, 0.8333, 0.4664], ["Si", 0.6667, 1.0, 0.4664], ["Si", 0.8333, 0.3333, 0.4664], ["Si", 0.0, 0.6667, 0.4664], ["Si", 0.0, 0.1667, 0.4664], ["C", 0.1667, 0.6667, 0.4532], ["C", 0.3333, 0.0, 0.4532], ["C", 0.1667, 0.1667, 0.4532], ["C", 0.3333, 0.5, 0.4532], ["C", 0.5, 0.8333, 0.4532], ["C", 0.5, 0.3333, 0.4532], ["C", 0.6667, 0.6667, 0.4532], ["C", 0.8333, 0.0, 0.4532], ["C", 0.6667, 0.1667, 0.4532], ["C", 0.8333, 0.5, 0.4532], ["C", 0.0, 0.8333, 0.4532], ["C", 0.0, 0.3333, 0.4532], ["Si", 0.1667, 0.6667, 0.4139], ["Si", 0.3333, 0.0, 0.4139], ["Si", 0.1667, 0.1667, 0.4139], ["Si", 0.3333, 0.5, 0.4139], ["Si", 0.5, 0.8333, 0.4139], ["Si", 0.5, 0.3333, 0.4139], ["Si", 0.6667, 0.6667, 0.4139], ["Si", 0.8333, 0.0, 0.4139], ["Si", 0.6667, 0.1667, 0.4139], ["Si", 0.8333, 0.5, 0.4139], ["Si", 0.0, 0.8333, 0.4139], ["Si", 0.0, 0.3333, 0.4139], ["C", 1.0, 0.5, 0.4009], ["C", 0.1667, 0.8333, 0.4009], ["C", 0.0, 0.0, 0.4009], ["C", 0.1667, 0.3333, 0.4009], ["C", 0.3333, 0.6667, 0.4009], ["C", 0.3333, 0.1667, 0.4009], ["C", 0.5, 0.5, 0.4009], ["C", 0.6667, 0.8333, 0.4009], ["C", 0.5, 1.0, 0.4009], ["C", 0.6667, 0.3333, 0.4009], ["C", 0.8333, 0.6667, 0.4009], ["C", 0.8333, 0.1667, 0.4009], ["Si", 1.0, 0.5, 0.3614], ["Si", 0.1667, 0.8333, 0.3614], ["Si", 0.0, 0.0, 0.3614], ["Si", 0.1667, 0.3333, 0.3614], ["Si", 0.3333, 0.6667, 0.3614], ["Si", 0.3333, 0.1667, 0.3614], ["Si", 0.5, 0.5, 0.3614], ["Si", 0.6667, 0.8333, 0.3614], ["Si", 0.5, 1.0, 0.3614], ["Si", 0.6667, 0.3333, 0.3614], ["Si", 0.8333, 0.6667, 0.3614], ["Si", 0.8333, 0.1667, 0.3614], ["C", 0.1667, 0.6667, 0.3482], ["C", 0.3333, 0.0, 0.3482], ["C", 0.1667, 0.1667, 0.3482], ["C", 0.3333, 0.5, 0.3482], ["C", 0.5, 0.8333, 0.3482], ["C", 0.5, 0.3333, 0.3482], ["C", 0.6667, 0.6667, 0.3482], ["C", 0.8333, 0.0, 0.3482], ["C", 0.6667, 0.1667, 0.3482], ["C", 0.8333, 0.5, 0.3482], ["C", 0.0, 0.8333, 0.3482], ["C", 0.0, 0.3333, 0.3482], ["H", 0.1667, 0.6667, 0.3259], ["H", 0.3333, 0.0, 0.3259], ["H", 0.1667, 0.1667, 0.3259], ["H", 0.3333, 0.5, 0.3259], ["H", 0.5, 0.8333, 0.3259], ["H", 0.5, 0.3333, 0.3259], ["H", 0.6667, 0.6667, 0.3259], ["H", 0.8333, 0.0, 0.3259], ["H", 0.6667, 0.1667, 0.3259], ["H", 0.8333, 0.5, 0.3259], ["H", 0.0, 0.8333, 0.3259], ["H", 0.0, 0.3333, 0.3259], ["Si", 0.9987, 0.5025, 0.0012], ["Si", 0.165, 0.8402, 0.9997], ["Si", 0.0009, 0.0036, 0.0003], ["Si", 0.1675, 0.3379, 0.9997], ["Si", 0.3312, 0.6713, 0.0001], ["Si", 0.3334, 0.1698, 0.0003], ["Si", 0.5, 0.5037, 0.0004], ["Si", 0.6627, 0.8331, 0.9996], ["Si", 0.4996, 0.005, 0.998], ["Si", 0.666, 0.3372, 0.0003], ["Si", 0.8342, 0.6732, 0.0012], ["Si", 0.8327, 0.1706, 0.0], ["C", 0.1647, 0.6711, 0.0123], ["C", 0.3333, 0.0029, 0.0129], ["C", 0.1668, 0.171, 0.0132], ["C", 0.3329, 0.5042, 0.0131], ["C", 0.4987, 0.8372, 0.0126], ["C", 0.4992, 0.3363, 0.013], ["C", 0.6658, 0.6696, 0.0136], ["C", 0.8312, 0.0014, 0.0121], ["C", 0.666, 0.1697, 0.0126], ["C", 0.8335, 0.5037, 0.0136], ["C", 0.0004, 0.8383, 0.0139], ["C", 0.0002, 0.3366, 0.0133], ["Si", 0.1664, 0.6677, 0.0524], ["Si", 0.3335, 0.0004, 0.0522], ["Si", 0.1668, 0.1675, 0.0524], ["Si", 0.3333, 0.5007, 0.0524], ["Si", 0.4999, 0.8342, 0.0521], ["Si", 0.4997, 0.3337, 0.0525], ["Si", 0.6663, 0.6673, 0.0527], ["Si", 0.8327, 0.9999, 0.0521], ["Si", 0.6662, 0.1668, 0.0521], ["Si", 0.8334, 0.5004, 0.0528], ["Si", 0.0004, 0.8344, 0.0528], ["Si", 0.0, 0.3338, 0.0526], ["C", 0.1667, 0.5, 0.0655], ["C", 0.3333, 0.8333, 0.0655], ["C", 0.1667, 1.0, 0.0655], ["C", 0.3333, 0.3333, 0.0655], ["C", 0.5, 0.6667, 0.0655], ["C", 0.5, 0.1667, 0.0655], ["C", 0.6667, 0.5, 0.0655], ["C", 0.8333, 0.8333, 0.0655], ["C", 0.6667, 1.0, 0.0655], ["C", 0.8333, 0.3333, 0.0655], ["C", 0.0, 0.6667, 0.0655], ["C", 0.0, 0.1667, 0.0655], ["Si", 0.1667, 0.5, 0.105], ["Si", 0.3333, 0.8333, 0.105], ["Si", 0.1667, 1.0, 0.105], ["Si", 0.3333, 0.3333, 0.105], ["Si", 0.5, 0.6667, 0.105], ["Si", 0.5, 0.1667, 0.105], ["Si", 0.6667, 0.5, 0.105], ["Si", 0.8333, 0.8333, 0.105], ["Si", 0.6667, 1.0, 0.105], ["Si", 0.8333, 0.3333, 0.105], ["Si", 0.0, 0.6667, 0.105], ["Si", 0.0, 0.1667, 0.105], ["C", 0.1667, 0.6667, 0.1181], ["C", 0.3333, 0.0, 0.1181], ["C", 0.1667, 0.1667, 0.1181], ["C", 0.3333, 0.5, 0.1181], ["C", 0.5, 0.8333, 0.1181], ["C", 0.5, 0.3333, 0.1181], ["C", 0.6667, 0.6667, 0.1181], ["C", 0.8333, 0.0, 0.1181], ["C", 0.6667, 0.1667, 0.1181], ["C", 0.8333, 0.5, 0.1181], ["C", 0.0, 0.8333, 0.1181], ["C", 0.0, 0.3333, 0.1181], ["Si", 0.1667, 0.6667, 0.1575], ["Si", 0.3333, 0.0, 0.1575], ["Si", 0.1667, 0.1667, 0.1575], ["Si", 0.3333, 0.5, 0.1575], ["Si", 0.5, 0.8333, 0.1575], ["Si", 0.5, 0.3333, 0.1575], ["Si", 0.6667, 0.6667, 0.1575], ["Si", 0.8333, 0.0, 0.1575], ["Si", 0.6667, 0.1667, 0.1575], ["Si", 0.8333, 0.5, 0.1575], ["Si", 0.0, 0.8333, 0.1575], ["Si", 0.0, 0.3333, 0.1575], ["C", 1.0, 0.5, 0.1705], ["C", 0.1667, 0.8333, 0.1705], ["C", 0.0, 0.0, 0.1705], ["C", 0.1667, 0.3333, 0.1705], ["C", 0.3333, 0.6667, 0.1705], ["C", 0.3333, 0.1667, 0.1705], ["C", 0.5, 0.5, 0.1705], ["C", 0.6667, 0.8333, 0.1705], ["C", 0.5, 1.0, 0.1705], ["C", 0.6667, 0.3333, 0.1705], ["C", 0.8333, 0.6667, 0.1705], ["C", 0.8333, 0.1667, 0.1705], ["Si", 1.0, 0.5, 0.21], ["Si", 0.1667, 0.8333, 0.21], ["Si", 0.0, 0.0, 0.21], ["Si", 0.1667, 0.3333, 0.21], ["Si", 0.3333, 0.6667, 0.21], ["Si", 0.3333, 0.1667, 0.21], ["Si", 0.5, 0.5, 0.21], ["Si", 0.6667, 0.8333, 0.21], ["Si", 0.5, 1.0, 0.21], ["Si", 0.6667, 0.3333, 0.21], ["Si", 0.8333, 0.6667, 0.21], ["Si", 0.8333, 0.1667, 0.21], ["C", 0.1667, 0.6667, 0.2231], ["C", 0.3333, 0.0, 0.2231], ["C", 0.1667, 0.1667, 0.2231], ["C", 0.3333, 0.5, 0.2231], ["C", 0.5, 0.8333, 0.2231], ["C", 0.5, 0.3333, 0.2231], ["C", 0.6667, 0.6667, 0.2231], ["C", 0.8333, 0.0, 0.2231], ["C", 0.6667, 0.1667, 0.2231], ["C", 0.8333, 0.5, 0.2231], ["C", 0.0, 0.8333, 0.2231], ["C", 0.0, 0.3333, 0.2231], ["H", 0.1667, 0.6667, 0.2454], ["H", 0.3333, 0.0, 0.2454], ["H", 0.1667, 0.1667, 0.2454], ["H", 0.3333, 0.5, 0.2454], ["H", 0.5, 0.8333, 0.2454], ["H", 0.5, 0.3333, 0.2454], ["H", 0.6667, 0.6667, 0.2454], ["H", 0.8333, 0.0, 0.2454], ["H", 0.6667, 0.1667, 0.2454], ["H", 0.8333, 0.5, 0.2454], ["H", 0.0, 0.8333, 0.2454], ["H", 0.0, 0.3333, 0.2454], ["Ga", 0.113, 0.4792, 0.6909], ["Sr", 0.6731, 0.3121, 0.7257], ["O", 0.6061, 0.9642, 0.9126], ["O", 0.6753, 0.6891, 0.7742], ["O", 0.4899, 0.481, 0.6061], ["O", 0.0096, 0.0038, 0.9663], ["O", 0.4974, 0.5121, 0.9662], ["O", 0.6748, 0.6468, 0.6542], ["O", 0.1626, 0.3447, 0.9655], ["O", 0.0253, 0.5034, 0.8024], ["O", 0.3286, 0.1674, 0.9661], ["Ga", 0.4837, 0.6647, 0.9498], ["O", 0.1321, 0.1208, 0.6521], ["Sr", 0.6091, 0.1462, 0.6477], ["O", 0.8852, 0.9901, 0.6943], ["O", 0.6502, 0.8193, 0.9651], ["Sr", 0.0074, 0.0832, 0.8589], ["O", 0.8465, 0.173, 0.6082], ["O", 0.6496, 0.816, 0.6061], ["O", 0.1614, 0.0954, 0.9142], ["O", 0.8661, 0.5457, 0.9155], ["O", 0.8397, 0.675, 0.9674], ["Ga", 0.9872, 0.6081, 0.7181], ["O", 0.6935, 0.4139, 0.6592], ["O", 0.0949, 0.8782, 0.8678], ["Ga", 0.0625, 0.9404, 0.7982], ["O", 0.0333, 0.3117, 0.8482], ["Ga", 0.8218, 0.5138, 0.9516], ["Sr", 0.8283, 0.9001, 0.6412], ["O", 0.3192, 0.9591, 0.9139], ["Sr", 0.4691, 0.6042, 0.7457], ["Sr", 0.9547, 0.5923, 0.6427], ["Ga", 0.4792, 0.3857, 0.8564], ["O", 0.1739, 0.8318, 0.6054], ["O", 0.9575, 0.0143, 0.8118], ["Ga", 0.6525, 0.9366, 0.8772], ["O", 0.8215, 0.6086, 0.7091], ["O", 0.222, 0.9231, 0.8048], ["Ga", 0.6731, 0.539, 0.6835], ["Sr", 0.8341, 0.9977, 0.9326], ["O", 0.3891, 0.3882, 0.6567], ["O", 0.5006, 0.0105, 0.9646], ["O", 0.7495, 0.4312, 0.7732], ["O", 0.3845, 0.7011, 0.8073], ["O", 0.6805, 0.7363, 0.8324], ["O", 0.38, 0.4958, 0.8532], ["Ga", 0.2495, 0.1986, 0.7475], ["O", 0.306, 0.9743, 0.6503], ["O", 0.0104, 0.9896, 0.6049], ["O", 0.3232, 0.685, 0.606], ["O", 0.8025, 0.9042, 0.8861], ["Sr", 0.4171, 0.34, 0.9273], ["O", 0.1675, 0.3306, 0.6063], ["Ga", 0.7203, 0.3882, 0.8949], ["O", 0.3117, 0.1557, 0.6065], ["Sr", 0.4542, 0.6427, 0.6421], ["Sr", 0.8027, 0.286, 0.8221], ["O", 0.6599, 0.3389, 0.6064], ["O", 0.4125, 0.5777, 0.9164], ["Sr", 0.4435, 0.9806, 0.832], ["Sr", 0.5036, 0.274, 0.7877], ["O", 0.674, 0.8914, 0.7388], ["O", 0.6032, 0.4692, 0.886], ["O", 0.4877, 0.8695, 0.6542], ["Ga", 0.0075, 0.3358, 0.6219], ["O", 0.161, 0.8508, 0.9654], ["Sr", 0.2783, 0.9217, 0.7533], ["O", 0.5787, 0.2352, 0.9133], ["O", 0.1268, 0.6772, 0.689], ["O", 0.036, 0.7002, 0.7518], ["O", 0.8478, 0.4167, 0.8666], ["O", 0.6018, 0.4441, 0.8255], ["O", 0.9911, 0.4964, 0.9652], ["O", 0.02, 0.8341, 0.6541], ["O", 0.5866, 0.1002, 0.7953], ["O", 0.3506, 0.1871, 0.8613], ["Ga", 0.2423, 0.0288, 0.8868], ["O", 0.8178, 0.6442, 0.6063], ["Ga", 0.0038, 0.335, 0.9488], ["Sr", 0.1162, 0.7008, 0.8361], ["O", 0.8453, 0.1813, 0.9659], ["Ga", 0.3488, 0.5989, 0.8831], ["Ga", 0.9332, 0.5716, 0.7805], ["O", 0.3298, 0.6739, 0.9657], ["Ga", 0.4913, 0.6816, 0.8339], ["O", 0.4968, 0.0125, 0.6042], ["Ga", 0.0838, 0.0691, 0.6894], ["Ga", 0.273, 0.272, 0.6298], ["Ga", 0.7132, 0.6241, 0.8059], ["Ga", 0.3672, 0.8613, 0.6263], ["O", 0.6891, 0.0489, 0.8468], ["O", 0.2988, 0.5306, 0.6988], ["O", 0.0348, 0.3999, 0.6571], ["Ga", 0.1486, 0.9708, 0.6272], ["O", 0.6713, 0.3527, 0.9664], ["Sr", 0.8765, 0.8266, 0.7368], ["O", 0.9757, 0.2979, 0.9122], ["Sr", 0.1945, 0.4211, 0.8078], ["Sr", 0.7055, 0.9351, 0.7927], ["Sr", 0.8219, 0.705, 0.8725], ["Ga", 0.3467, 0.3878, 0.6933], ["Ga", 0.1717, 0.0158, 0.9479], ["O", 0.9181, 0.7066, 0.807], ["O", 0.3091, 0.3596, 0.7698], ["Ga", 0.7354, 0.0119, 0.7095], ["O", 0.4669, 0.7764, 0.8654], ["O", 0.5264, 0.4648, 0.71], ["Ga", 0.6502, 0.4938, 0.6258], ["O", 0.0035, 0.4873, 0.604], ["O", 0.1951, 0.2325, 0.7115], ["O", 0.169, 0.5822, 0.8823], ["O", 0.1378, 0.9457, 0.7071], ["O", 0.1021, 0.0172, 0.7613], ["Ga", 0.1736, 0.8628, 0.6774], ["Sr", 0.1736, 0.7031, 0.9284], ["Ga", 0.5132, 0.053, 0.9271], ["O", 0.409, 0.1738, 0.7434], ["O", 0.9705, 0.4294, 0.7172], ["O", 0.6824, 0.1322, 0.6973], ["Ga", 0.0044, 0.3947, 0.8786]]}, "structure_after_r2scan": {"lattice_angstrom": [[9.228, 5.328, 0.0], [-9.228, 5.328, 0.0], [0.0, 0.0, 47.962]], "sites_fractional": [["Si", 0.9993, 0.4967, 0.5699], ["Si", 0.1661, 0.8294, 0.5707], ["Si", 0.9998, 0.9948, 0.5713], ["Si", 0.1686, 0.3311, 0.5701], ["Si", 0.3317, 0.6695, 0.5717], ["Si", 0.3312, 0.1634, 0.5711], ["Si", 0.4992, 0.4961, 0.5715], ["Si", 0.6623, 0.8279, 0.5732], ["Si", 0.5009, 0.0003, 0.5705], ["Si", 0.6654, 0.3313, 0.5723], ["Si", 0.83, 0.6606, 0.5721], ["Si", 0.8334, 0.1628, 0.5728], ["C", 0.1649, 0.6641, 0.5577], ["C", 0.3319, 0.9983, 0.5581], ["C", 0.1659, 0.1643, 0.558], ["C", 0.3337, 0.5006, 0.5592], ["C", 0.4993, 0.8324, 0.5582], ["C", 0.4981, 0.3295, 0.5585], ["C", 0.6651, 0.663, 0.5587], ["C", 0.8321, 0.9964, 0.5596], ["C", 0.6693, 0.1668, 0.559], ["C", 0.8322, 0.4965, 0.5582], ["C", 0.998, 0.8279, 0.5586], ["C", 0.0002, 0.329, 0.5584], ["Si", 0.1665, 0.6666, 0.5187], ["Si", 0.3329, 0.9999, 0.5188], ["Si", 0.1665, 0.1662, 0.5187], ["Si", 0.3338, 0.5007, 0.5192], ["Si", 0.5, 0.833, 0.5191], ["Si", 0.4998, 0.3325, 0.5191], ["Si", 0.6664, 0.666, 0.5194], ["Si", 0.8327, 0.9993, 0.5196], ["Si", 0.6677, 0.167, 0.5193], ["Si", 0.8328, 0.4995, 0.519], ["Si", 0.9992, 0.8317, 0.5191], ["Si", 0.9997, 0.3319, 0.5189], ["C", 0.1667, 0.5, 0.5059], ["C", 0.3333, 0.8333, 0.5059], ["C", 0.1667, 1.0, 0.5059], ["C", 0.3333, 0.3333, 0.5059], ["C", 0.5, 0.6667, 0.5059], ["C", 0.5, 0.1667, 0.5059], ["C", 0.6667, 0.5, 0.5059], ["C", 0.8333, 0.8333, 0.5059], ["C", 0.6667, 1.0, 0.5059], ["C", 0.8333, 0.3333, 0.5059], ["C", 0.0, 0.6667, 0.5059], ["C", 0.0, 0.1667, 0.5059], ["Si", 0.1667, 0.5, 0.4664], ["Si", 0.3333, 0.8333, 0.4664], ["Si", 0.1667, 1.0, 0.4664], ["Si", 0.3333, 0.3333, 0.4664], ["Si", 0.5, 0.6667, 0.4664], ["Si", 0.5, 0.1667, 0.4664], ["Si", 0.6667, 0.5, 0.4664], ["Si", 0.8333, 0.8333, 0.4664], ["Si", 0.6667, 1.0, 0.4664], ["Si", 0.8333, 0.3333, 0.4664], ["Si", 0.0, 0.6667, 0.4664], ["Si", 0.0, 0.1667, 0.4664], ["C", 0.1667, 0.6667, 0.4532], ["C", 0.3333, 0.0, 0.4532], ["C", 0.1667, 0.1667, 0.4532], ["C", 0.3333, 0.5, 0.4532], ["C", 0.5, 0.8333, 0.4532], ["C", 0.5, 0.3333, 0.4532], ["C", 0.6667, 0.6667, 0.4532], ["C", 0.8333, 0.0, 0.4532], ["C", 0.6667, 0.1667, 0.4532], ["C", 0.8333, 0.5, 0.4532], ["C", 0.0, 0.8333, 0.4532], ["C", 0.0, 0.3333, 0.4532], ["Si", 0.1667, 0.6667, 0.4139], ["Si", 0.3333, 0.0, 0.4139], ["Si", 0.1667, 0.1667, 0.4139], ["Si", 0.3333, 0.5, 0.4139], ["Si", 0.5, 0.8333, 0.4139], ["Si", 0.5, 0.3333, 0.4139], ["Si", 0.6667, 0.6667, 0.4139], ["Si", 0.8333, 0.0, 0.4139], ["Si", 0.6667, 0.1667, 0.4139], ["Si", 0.8333, 0.5, 0.4139], ["Si", 0.0, 0.8333, 0.4139], ["Si", 0.0, 0.3333, 0.4139], ["C", 1.0, 0.5, 0.4009], ["C", 0.1667, 0.8333, 0.4009], ["C", 0.0, 0.0, 0.4009], ["C", 0.1667, 0.3333, 0.4009], ["C", 0.3333, 0.6667, 0.4009], ["C", 0.3333, 0.1667, 0.4009], ["C", 0.5, 0.5, 0.4009], ["C", 0.6667, 0.8333, 0.4009], ["C", 0.5, 1.0, 0.4009], ["C", 0.6667, 0.3333, 0.4009], ["C", 0.8333, 0.6667, 0.4009], ["C", 0.8333, 0.1667, 0.4009], ["Si", 1.0, 0.5, 0.3614], ["Si", 0.1667, 0.8333, 0.3614], ["Si", 0.0, 0.0, 0.3614], ["Si", 0.1667, 0.3333, 0.3614], ["Si", 0.3333, 0.6667, 0.3614], ["Si", 0.3333, 0.1667, 0.3614], ["Si", 0.5, 0.5, 0.3614], ["Si", 0.6667, 0.8333, 0.3614], ["Si", 0.5, 1.0, 0.3614], ["Si", 0.6667, 0.3333, 0.3614], ["Si", 0.8333, 0.6667, 0.3614], ["Si", 0.8333, 0.1667, 0.3614], ["C", 0.1667, 0.6667, 0.3482], ["C", 0.3333, 0.0, 0.3482], ["C", 0.1667, 0.1667, 0.3482], ["C", 0.3333, 0.5, 0.3482], ["C", 0.5, 0.8333, 0.3482], ["C", 0.5, 0.3333, 0.3482], ["C", 0.6667, 0.6667, 0.3482], ["C", 0.8333, 0.0, 0.3482], ["C", 0.6667, 0.1667, 0.3482], ["C", 0.8333, 0.5, 0.3482], ["C", 0.0, 0.8333, 0.3482], ["C", 0.0, 0.3333, 0.3482], ["H", 0.1667, 0.6667, 0.3259], ["H", 0.3333, 0.0, 0.3259], ["H", 0.1667, 0.1667, 0.3259], ["H", 0.3333, 0.5, 0.3259], ["H", 0.5, 0.8333, 0.3259], ["H", 0.5, 0.3333, 0.3259], ["H", 0.6667, 0.6667, 0.3259], ["H", 0.8333, 0.0, 0.3259], ["H", 0.6667, 0.1667, 0.3259], ["H", 0.8333, 0.5, 0.3259], ["H", 0.0, 0.8333, 0.3259], ["H", 0.0, 0.3333, 0.3259], ["Si", 0.0003, 0.5007, 0.0013], ["Si", 0.1665, 0.8391, 0.9992], ["Si", 0.0016, 0.0029, 0.0005], ["Si", 0.1685, 0.3364, 0.9999], ["Si", 0.3335, 0.6694, 0.9994], ["Si", 0.3345, 0.1692, 0.0009], ["Si", 0.5008, 0.5024, 0.0006], ["Si", 0.6638, 0.8315, 0.9997], ["Si", 0.4999, 0.0028, 0.9976], ["Si", 0.6657, 0.3364, 0.9999], ["Si", 0.835, 0.6721, 0.0006], ["Si", 0.8327, 0.169, 0.0001], ["C", 0.1667, 0.6702, 0.0117], ["C", 0.3343, 0.0016, 0.0127], ["C", 0.1676, 0.1698, 0.0133], ["C", 0.3337, 0.503, 0.0131], ["C", 0.4994, 0.836, 0.0123], ["C", 0.5002, 0.3356, 0.0132], ["C", 0.6673, 0.6684, 0.0135], ["C", 0.832, 0.0005, 0.0121], ["C", 0.6658, 0.1687, 0.0122], ["C", 0.8344, 0.5025, 0.0132], ["C", 0.0012, 0.8368, 0.0135], ["C", 0.0006, 0.335, 0.0134], ["Si", 0.1669, 0.6677, 0.0522], ["Si", 0.3336, 0.9999, 0.0521], ["Si", 0.1668, 0.1673, 0.0525], ["Si", 0.3334, 0.5005, 0.0524], ["Si", 0.4998, 0.8339, 0.052], ["Si", 0.5, 0.3335, 0.0526], ["Si", 0.6667, 0.667, 0.0526], ["Si", 0.8327, 0.9996, 0.0521], ["Si", 0.666, 0.1666, 0.052], ["Si", 0.8334, 0.5001, 0.0526], ["Si", 0.0004, 0.834, 0.0526], ["Si", 0.0, 0.3334, 0.0526], ["C", 0.1667, 0.5, 0.0655], ["C", 0.3333, 0.8333, 0.0655], ["C", 0.1667, 1.0, 0.0655], ["C", 0.3333, 0.3333, 0.0655], ["C", 0.5, 0.6667, 0.0655], ["C", 0.5, 0.1667, 0.0655], ["C", 0.6667, 0.5, 0.0655], ["C", 0.8333, 0.8333, 0.0655], ["C", 0.6667, 1.0, 0.0655], ["C", 0.8333, 0.3333, 0.0655], ["C", 0.0, 0.6667, 0.0655], ["C", 0.0, 0.1667, 0.0655], ["Si", 0.1667, 0.5, 0.105], ["Si", 0.3333, 0.8333, 0.105], ["Si", 0.1667, 1.0, 0.105], ["Si", 0.3333, 0.3333, 0.105], ["Si", 0.5, 0.6667, 0.105], ["Si", 0.5, 0.1667, 0.105], ["Si", 0.6667, 0.5, 0.105], ["Si", 0.8333, 0.8333, 0.105], ["Si", 0.6667, 1.0, 0.105], ["Si", 0.8333, 0.3333, 0.105], ["Si", 0.0, 0.6667, 0.105], ["Si", 0.0, 0.1667, 0.105], ["C", 0.1667, 0.6667, 0.1181], ["C", 0.3333, 0.0, 0.1181], ["C", 0.1667, 0.1667, 0.1181], ["C", 0.3333, 0.5, 0.1181], ["C", 0.5, 0.8333, 0.1181], ["C", 0.5, 0.3333, 0.1181], ["C", 0.6667, 0.6667, 0.1181], ["C", 0.8333, 0.0, 0.1181], ["C", 0.6667, 0.1667, 0.1181], ["C", 0.8333, 0.5, 0.1181], ["C", 0.0, 0.8333, 0.1181], ["C", 0.0, 0.3333, 0.1181], ["Si", 0.1667, 0.6667, 0.1575], ["Si", 0.3333, 0.0, 0.1575], ["Si", 0.1667, 0.1667, 0.1575], ["Si", 0.3333, 0.5, 0.1575], ["Si", 0.5, 0.8333, 0.1575], ["Si", 0.5, 0.3333, 0.1575], ["Si", 0.6667, 0.6667, 0.1575], ["Si", 0.8333, 0.0, 0.1575], ["Si", 0.6667, 0.1667, 0.1575], ["Si", 0.8333, 0.5, 0.1575], ["Si", 0.0, 0.8333, 0.1575], ["Si", 0.0, 0.3333, 0.1575], ["C", 1.0, 0.5, 0.1705], ["C", 0.1667, 0.8333, 0.1705], ["C", 0.0, 0.0, 0.1705], ["C", 0.1667, 0.3333, 0.1705], ["C", 0.3333, 0.6667, 0.1705], ["C", 0.3333, 0.1667, 0.1705], ["C", 0.5, 0.5, 0.1705], ["C", 0.6667, 0.8333, 0.1705], ["C", 0.5, 1.0, 0.1705], ["C", 0.6667, 0.3333, 0.1705], ["C", 0.8333, 0.6667, 0.1705], ["C", 0.8333, 0.1667, 0.1705], ["Si", 1.0, 0.5, 0.21], ["Si", 0.1667, 0.8333, 0.21], ["Si", 0.0, 0.0, 0.21], ["Si", 0.1667, 0.3333, 0.21], ["Si", 0.3333, 0.6667, 0.21], ["Si", 0.3333, 0.1667, 0.21], ["Si", 0.5, 0.5, 0.21], ["Si", 0.6667, 0.8333, 0.21], ["Si", 0.5, 1.0, 0.21], ["Si", 0.6667, 0.3333, 0.21], ["Si", 0.8333, 0.6667, 0.21], ["Si", 0.8333, 0.1667, 0.21], ["C", 0.1667, 0.6667, 0.2231], ["C", 0.3333, 0.0, 0.2231], ["C", 0.1667, 0.1667, 0.2231], ["C", 0.3333, 0.5, 0.2231], ["C", 0.5, 0.8333, 0.2231], ["C", 0.5, 0.3333, 0.2231], ["C", 0.6667, 0.6667, 0.2231], ["C", 0.8333, 0.0, 0.2231], ["C", 0.6667, 0.1667, 0.2231], ["C", 0.8333, 0.5, 0.2231], ["C", 0.0, 0.8333, 0.2231], ["C", 0.0, 0.3333, 0.2231], ["H", 0.1667, 0.6667, 0.2454], ["H", 0.3333, 0.0, 0.2454], ["H", 0.1667, 0.1667, 0.2454], ["H", 0.3333, 0.5, 0.2454], ["H", 0.5, 0.8333, 0.2454], ["H", 0.5, 0.3333, 0.2454], ["H", 0.6667, 0.6667, 0.2454], ["H", 0.8333, 0.0, 0.2454], ["H", 0.6667, 0.1667, 0.2454], ["H", 0.8333, 0.5, 0.2454], ["H", 0.0, 0.8333, 0.2454], ["H", 0.0, 0.3333, 0.2454], ["Ga", 0.122, 0.476, 0.69], ["Sr", 0.6935, 0.3082, 0.7224], ["O", 0.5982, 0.926, 0.913], ["O", 0.7074, 0.6793, 0.7742], ["O", 0.4915, 0.4794, 0.6061], ["O", 0.0113, 0.005, 0.9663], ["O", 0.5003, 0.5091, 0.9665], ["O", 0.6791, 0.6453, 0.6545], ["O", 0.163, 0.3411, 0.9657], ["O", 0.0541, 0.494, 0.8024], ["O", 0.3321, 0.1679, 0.9667], ["Ga", 0.491, 0.6612, 0.9493], ["O", 0.1383, 0.1235, 0.652], ["Sr", 0.6149, 0.1421, 0.6466], ["O", 0.9009, 0.985, 0.6954], ["O", 0.6534, 0.8171, 0.9653], ["Sr", 0.9864, 0.0489, 0.8566], ["O", 0.8472, 0.1733, 0.608], ["O", 0.6533, 0.818, 0.6064], ["O", 0.1889, 0.0924, 0.9142], ["O", 0.8782, 0.5374, 0.9157], ["O", 0.8425, 0.6727, 0.9666], ["Ga", 0.9992, 0.6064, 0.717], ["O", 0.7006, 0.4131, 0.6594], ["O", 0.1001, 0.8707, 0.8675], ["Ga", 0.0871, 0.9243, 0.7987], ["O", 0.0542, 0.2953, 0.8486], ["Ga", 0.8296, 0.5116, 0.952], ["Sr", 0.8342, 0.899, 0.6411], ["O", 0.3395, 0.9381, 0.9076], ["Sr", 0.4861, 0.5889, 0.7501], ["Sr", 0.9601, 0.5936, 0.6423], ["Ga", 0.5006, 0.369, 0.8559], ["O", 0.1758, 0.8312, 0.6054], ["O", 0.9739, 0.9969, 0.8088], ["Ga", 0.6573, 0.9089, 0.8779], ["O", 0.8342, 0.6098, 0.7089], ["O", 0.244, 0.9038, 0.8069], ["Ga", 0.6822, 0.5398, 0.6837], ["Sr", 0.8346, 0.9933, 0.9335], ["O", 0.3921, 0.3892, 0.657], ["O", 0.4989, 0.0043, 0.964], ["O", 0.7795, 0.4119, 0.7718], ["O", 0.4271, 0.6555, 0.8007], ["O", 0.7074, 0.7251, 0.834], ["O", 0.4004, 0.4783, 0.8535], ["Ga", 0.2762, 0.1815, 0.7464], ["O", 0.313, 0.9805, 0.6496], ["O", 0.0128, 0.9889, 0.605], ["O", 0.3245, 0.6827, 0.6057], ["O", 0.8059, 0.8802, 0.8889], ["Sr", 0.4541, 0.337, 0.9293], ["O", 0.1702, 0.3305, 0.606], ["Ga", 0.7444, 0.3724, 0.895], ["O", 0.3139, 0.1564, 0.6062], ["Sr", 0.4581, 0.6421, 0.6414], ["Sr", 0.8283, 0.2754, 0.8219], ["O", 0.6608, 0.3376, 0.6064], ["O", 0.4435, 0.5751, 0.9151], ["Sr", 0.4652, 0.9932, 0.8375], ["Sr", 0.5342, 0.2652, 0.7861], ["O", 0.6963, 0.8932, 0.7405], ["O", 0.6219, 0.4474, 0.8857], ["O", 0.4746, 0.8602, 0.6547], ["Ga", 0.0103, 0.3351, 0.6212], ["O", 0.1649, 0.851, 0.9645], ["Sr", 0.304, 0.9063, 0.7543], ["O", 0.6057, 0.2168, 0.9129], ["O", 0.1355, 0.6728, 0.6874], ["O", 0.0588, 0.69, 0.7513], ["O", 0.8735, 0.4097, 0.8664], ["O", 0.6221, 0.4329, 0.8247], ["O", 0.9934, 0.4925, 0.9652], ["O", 0.0292, 0.8367, 0.6545], ["O", 0.6041, 0.0871, 0.7986], ["O", 0.3805, 0.1689, 0.8599], ["Ga", 0.254, 0.0188, 0.886], ["O", 0.8202, 0.6441, 0.6064], ["Ga", 0.0044, 0.3294, 0.9493], ["Sr", 0.1257, 0.6845, 0.838], ["O", 0.8437, 0.1782, 0.9658], ["Ga", 0.3681, 0.5865, 0.8825], ["Ga", 0.9597, 0.5577, 0.7797], ["O", 0.3347, 0.6691, 0.9647], ["Ga", 0.5136, 0.6562, 0.8326], ["O", 0.4996, 0.0093, 0.6041], ["Ga", 0.0982, 0.0634, 0.6889], ["Ga", 0.279, 0.2753, 0.6295], ["Ga", 0.7413, 0.6177, 0.8067], ["Ga", 0.365, 0.8583, 0.6254], ["O", 0.7185, 0.0372, 0.8493], ["O", 0.3026, 0.5225, 0.7008], ["O", 0.0439, 0.4002, 0.6564], ["Ga", 0.1541, 0.974, 0.627], ["O", 0.669, 0.3542, 0.9657], ["Sr", 0.9004, 0.8268, 0.7379], ["O", 0.976, 0.286, 0.9128], ["Sr", 0.215, 0.3967, 0.807], ["Sr", 0.7146, 0.9175, 0.7929], ["Sr", 0.8361, 0.6883, 0.8766], ["Ga", 0.3564, 0.3858, 0.694], ["Ga", 0.1739, 0.0188, 0.9493], ["O", 0.9431, 0.6919, 0.8063], ["O", 0.3355, 0.3372, 0.7701], ["Ga", 0.7533, 0.0077, 0.7105], ["O", 0.477, 0.7582, 0.8615], ["O", 0.5367, 0.4597, 0.7103], ["Ga", 0.6531, 0.4922, 0.6257], ["O", 0.0039, 0.4859, 0.6039], ["O", 0.2142, 0.2221, 0.7121], ["O", 0.1872, 0.5671, 0.8831], ["O", 0.1519, 0.9402, 0.707], ["O", 0.1361, 0.0019, 0.7622], ["Ga", 0.1875, 0.8614, 0.6766], ["Sr", 0.1819, 0.6986, 0.9283], ["Ga", 0.5195, 0.0317, 0.9261], ["O", 0.4353, 0.1564, 0.742], ["O", 0.9756, 0.4246, 0.7156], ["O", 0.6983, 0.1215, 0.6956], ["Ga", 0.0251, 0.3795, 0.8788]]}, "definitions": "The barrier for holes is the channel's valence edge less the insulator's, and that for electrons is the insulator's conduction edge less the channel's. By our own rule, the glass's valence edge passes over one filled level for every 20 anions, which in oxides usually puts it 0.2 to 0.7 eV under the highest, and with nitrogen can put it further. Its conduction edge passes over up to as many empty levels that are spread over fewer than ten atoms.", "run_times": ["r²SCAN and HSE06 on the channel's crystal (8 atoms): 8 s on 16 vCPUs (Intel Xeon).", "melt, quench and vibrations of the glass with PET-MAD, 6 runs (115 atoms): 1,985 to 2,246 s each on 4 vCPUs (AMD EPYC).", "r²SCAN relaxation of the glass in the DFT code, 6 runs (115 atoms): 296 to 980 s each on 16 vCPUs (AMD EPYC, Intel Xeon).", "levels of the glass in the DFT code, once with HSE06 and twice with dielectric-dependent PBE0, 6 runs (115 atoms): 406 to 691 s each on 16 vCPUs (AMD EPYC, Intel Xeon).", "melt and quench of the insulator on the channel with PET-MAD, 10 runs (288 atoms): 1,038 to 6,557 s each on 16 vCPUs (AMD EPYC).", "r²SCAN relaxation of the stack in the DFT code, 10 runs (384 atoms): 240 to 430 s each on 16 vCPUs (AMD EPYC)."]}